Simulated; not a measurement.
{"formula": "ScRuGa", "space_group": "Imma", "property": "relaxed structure and formation energy", "method": {"name": "r²SCAN", "program": "dft", "known_error": "On alloys and other crystals with few anions or none in our tests, it missed measured formation enthalpies by 0.05 eV per atom and volumes by 1.5% on average. Its competing phases and elements may have used any of our builds. Put on one zero, their energies agreed within 0.13 meV per atom in nine of ten, but about one magnetic run in fifty ended in another state."}, "notes": ["A learned potential took the relaxation's first steps, and DFT finished it. No distortion of lower symmetry was looked for, except any that an order of spins or orbitals brings, so the crystal may be unstable against one.", "The hull is built from a list of measured and predicted phases of these elements, in the same method. Most of those were relaxed by a learned potential and then loosely by DFT, which in a few left the potential's cell as it was.", "In our tests the cohesive energies of 22 transition metals missed by 0.4 eV per atom on average, and a compound carries its elements' errors in proportion.", "The states at the Fermi level are averaged over about 0.1 eV.", "The formation energy is relative to hcp Sc (ferromagnetic in r²SCAN, unlike the real metal; the moments lower that metal by about 40 meV per Sc atom), hcp Ru and α-Ga.", "The calculation leaves out spin–orbit coupling, which is strong on Ru, and can change or remove the moments, and with them the order and any gap."], "caution": "Some of these results are doubtful; see the notes after them.", "structure": {"cell": {"a": 5.212, "b": 5.469, "c": 6.896}, "sites": [["Sc", "4e", 0, 0.25, 0.6395], ["Ru", "4a", 0, 0, 0], ["Ga", "4c", 0.25, 0.25, 0.25]], "relaxed_in": "r²SCAN", "before_relaxation": {"source": "a calculated one from the Alexandria database", "space_group": "Imma", "cell": {"a": 5.261, "b": 5.541, "c": 6.88}, "sites": [["Sc", "4e", 0, 0.25, 0.6401], ["Ru", "4a", 0, 0, 0], ["Ga", "4c", 0.25, 0.25, 0.25]]}}, "values": {"formation_energy_eV_per_atom": -0.627, "energy_above_hull_meV_per_atom": 37, "cohesive_energy_eV_per_atom": 5.02, "band_gap_eV": 0.0, "states_at_fermi_level_per_eV_per_atom": 0.57, "unenhanced_sommerfeld_coefficient_mJ_per_K2_per_mol_of_atoms": 1.34, "density_g_per_cm3": 7.29, "volume_Å3_per_atom": 16.38, "magnetic_order": "antiferromagnetic", "kind_of_order_is_decided_in_this_method": false, "net_moment_μB_per_formula_unit": 0.0, "dimensions_of_bonding": 3, "is_polar": false, "nearest_neighbours_Å": {"Ru–Ga": 2.56, "Sc–Ru": 2.84}, "neighbours": {"Sc": "6 Ru (2 at 2.84 and 4 at 3.10 Å), 6 Ga (2 at 2.99 and 4 at 3.12 Å) and 4 Sc (2 at 3.02 and 2 at 3.34 Å)", "Ru": "4 Ga at 2.56 Å, 2 Ru at 2.73 Å and 6 Sc (2 at 2.84 and 4 at 3.10 Å) [icosahedron]", "Ga": "4 Ru at 2.56 Å, 2 Ga at 2.61 Å and 6 Sc (2 at 2.99 and 4 at 3.12 Å) [icosahedron]"}, "lowest_mixture_of_other_formulas": [{"formula": "Sc6Ru5Ga7", "space_group": "P6_3/mcm", "share_of_atoms": 0.692, "formation_energy_eV_per_atom": -0.683, "structure_is_by_analogy": true}, {"formula": "Sc6Ru5Ga", "space_group": "Immm", "share_of_atoms": 0.154, "formation_energy_eV_per_atom": -0.641, "structure_is_from": "Alexandria"}, {"formula": "ScRu3Ga2", "space_group": "P-3m1", "share_of_atoms": 0.154, "formation_energy_eV_per_atom": -0.488, "structure_is_by_analogy": true}], "energy_above_that_mixture_meV_per_atom": 19}, "notes_on_the_results": {"notes": ["The crystal lies 37 meV per atom above another structure of this formula, one built by analogy with a form of ScRuSi, in space group P-62m. That structure has a formation energy of −0.665 eV per atom and 16.2 Å³ per atom, and is listed with 9 atoms in its primitive cell. On its own mesh of k-points, that structure's gap is zero in r²SCAN.", "The relaxed crystal is itself among the listed phases, one from Alexandria.", "The magnetic order is undecided, since the lowest states are too close to rank with confidence. DFT often gives a metal weak moments that the real one lacks, so this one's may not be real."]}, "run_times": {"relaxation_and_ground_state": ["The learned potential PET-MAD, first guess at the structure, which DFT may not use (6 atoms): 15 s on 4 vCPUs (AMD EPYC).", "r²SCAN single point, 6 runs: from 9 s (6 atoms, 7×7×7 k-mesh, light settings) to 29 s (12 atoms, 192 k-points, spin-polarised, light settings) on 4 vCPUs (AMD EPYC), summing to 88 s.", "r²SCAN single point, 3 runs (spin-polarised): from 9 s (6 atoms, 10×10×10 k-mesh) to 19 s (12 atoms, 500 k-points) on 16 vCPUs (AMD EPYC), summing to 43 s.", "r²SCAN relaxation (6 atoms, 432 k-points, spin-polarised, 6 steps): 14 s on 16 vCPUs (AMD EPYC).", "r²SCAN single point, 2 runs (spin-polarised, light settings): 45 s (12 atoms, 192 k-points) and 75 s (6 atoms, 7×7×7 k-mesh) on 4 vCPUs (AMD EPYC).", "r²SCAN single point, 3 runs (spin-polarised, light settings): from 21 s (12 atoms, 192 k-points) to 58 s (24 atoms, 96 k-points) on 16 vCPUs (AMD EPYC), summing to 1.8 min.", "r²SCAN single point with band energies (12 atoms, 500 k-points, bands at 356 k-points, spin-polarised): 26 s on 16 vCPUs (AMD EPYC).", "Together these used 66 vCPU-minutes."]}}